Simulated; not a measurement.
{"formula": "RhV3O9", "space_group": "C2/c", "property": "large polarons", "method": {"name": "r²SCAN, by Fröhlich's model and Feynman's solution of it, from the band masses, the Born charges and the vibrations at Γ", "program": "dft", "known_error": "In our tests on six simple semiconductors and halides, the electrons' coupling lay within 20% of the value that follows from measurements in five (listed by Devreese, arXiv:cond-mat/0004497) and was half of it in CuCl (whose measured phonon we took from memory), and holes, edges of d or f bands and compounds of Pb, Bi or Po weren't tested."}, "notes": ["Masses are in electron masses, at the polar phonons' energy from each band edge, and α is the Fröhlich coupling. The model leaves out short-range forces, which can trap a carrier whatever its α.", "Here k is in the reciprocal vectors of the cell that is given."], "caution": "Some of these results are doubtful; see the notes after them.", "structure": {"cell": {"a": 13.935, "b": 6.967, "c": 9.969, "beta": 125.88}, "sites": [["Rh", "4c", 0.25, 0.25, 0], ["V", "4e", 0, 0.4777, 0.25], ["V", "8f", 0.1231, 0.101, 0.1824], ["O", "4a", 0, 0, 0], ["O", "8f", 0.075, 0.3292, 0.1974], ["O", "8f", 0.1002, 0.3889, 0.9119], ["O", "8f", 0.1611, 0.0361, 0.8431], ["O", "8f", 0.2353, 0.1239, 0.1666]], "relaxed_in": "r²SCAN", "starting_structure": "a calculated one from the Alexandria database"}, "values": {"electron_frohlich_coupling": 0.978, "electron_polaron_binding_meV": 91, "electron_polaron_mass_m_e": 1.7, "hole_frohlich_coupling": null, "hole_polaron_binding_meV": null, "hole_polaron_mass_m_e": null, "mean_longitudinal_polar_phonon_meV": 92}, "ground_state": {"method": "r²SCAN", "program": "dft", "energy_above_hull_meV_per_atom": 5, "magnetic_order": "none"}, "notes_on_the_results": {"notes": ["ε∞ is 5.97 and ε₀ is 10.1, and 1/ε∞ − 1/ε₀, as a mean over directions, is 0.0688. The longitudinal polar modes that screen most lie between 40 and 124 meV. One mean stands for them only roughly.", "Electrons, at Γ: the conductivity mass is 1.4, and α uses ⟨√m⟩² = 1.3. Summed over the polar modes, α is 0.98, and with a mean phonon of 92 meV the length √(ħ/2mω) is 5.7 Å. That is only a few atomic spacings, so the model's values are rough. The polaron is bound by 91.0 meV, and its mass is 1.7.", "Holes, at the zone-boundary point k = (0.5, 0.5, −0.5): the conductivity mass is 3.5, and α uses ⟨√m⟩² = 3.9. Summed over the polar modes, α is 1.75, and with a mean phonon of 91 meV the length √(ħ/2mω) is 3.3 Å. The polaron is bound by 163 meV, and its mass is 5.6. With the band's anisotropy, the coupling adds to the polaron's mass, to first order, as α = 2.45 would in a round band. By direction and band, the masses run from about 1.3 to 46 or more, so one mass stands for them only roughly. So heavy a carrier, with so short a length, may really be a small polaron, which this model doesn't describe. Many carriers would lie further from the edge than the band was followed, so the conductivity mass and the polaron's mass are rough. The band is no ellipsoid, and by a rough estimate its warping could change the polaron's mass by over a fifth. None of these numbers for the holes counts as a value, since in some directions their band turns back short of the energy at which its mass is fitted, so that the fitted masses jump from one direction to the next, and since in r²SCAN another valley at a point near k = (0, 0.37, 0), or a flat stretch of the band, lies within 0.05 eV of their edge, and the model leaves that out.", "Each band within 0.12 eV of an edge is calculated out to 0.4 Å⁻¹ from it, and interpolated smoothly between the calculated directions. The conductivity mass is from the carriers' mean squared speed in those bands, by Boltzmann's weights. Their kT is set to two fifths of the phonons' energy, so that a parabolic band's current would be carried at that energy.", "For the coupling and the range of masses, a band is taken as a parabola in each direction, which understates α and the polaron's mass where it flattens further out. Where it doesn't reach the phonons' energy, the parabola is fitted where it comes nearest to that, and is rough. In the coupling, a split-off band counts by its Boltzmann factor at 300 K, or is left out if it's over 0.04 eV away and flat in some direction. A polaron's mass is the conductivity mass times the factor that Feynman's whole solution gives for the ellipsoid that best fits its band.", "With so narrow a calculated gap, ε∞ and a light band's mass can be far off, and the polarons' values with them.", "The remaining notes are on the crystal's structure and ground state.", "In our tests on compounds of Rh, Ir, Pd, Pt or Au with oxygen or a halogen, so narrow a gap in r²SCAN was typically 45 to 65% narrower than HSE06's, which may itself be too wide."]}, "run_times": {"this_property": ["r²SCAN DFPT Γ-point phonons, permittivity and Born charges with their ground state (26 atoms, 60 k-points, further k-points of its own for the field's response): 3.7 min on 16 vCPUs (Intel Xeon).", "r²SCAN single point with band energies, 5 runs (26 atoms, 60 k-points): from 8 s (bands at 5 k-points) to 57 s (bands at 189 k-points) on 16 vCPUs, summing to 1.8 min.", "Together these used 87 vCPU-minutes."]}}